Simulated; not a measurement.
{"material": "amorphous Ta₀.₉B₀.₁O₂.₄ on Si", "family": "amorphous insulators on silicon, germanium and other cubic channels", "design": {"channel": "Si", "host": "Ta", "guest": "B", "share": 0.1, "nitrogen": 0}, "what": "one cell of amorphous Ta₀.₉B₀.₁O₂.₄", "formula": "Ta27B3O72", "method": "Quenched from the melt with the learned potential PET-MAD, which also gave the vibrations, and relaxed with its cell in r²SCAN (our DFT code). The gap with vibrations is from one snapshot, so its difference from the gap at rest is noisy. A gap is at Γ. It passes over one filled level for every 20 anions, and up to as many empty ones that are spread over fewer than ten atoms. The optical permittivity is from r²SCAN in VASP.", "check_against_measurements": {"summary": "This method failed its check, against internal photoemission from one group on 12 channels and photoemission from seven groups on silicon. Between channels, a change in the insulator's conduction edge over the channel's valence edge was 0.68 eV off (root mean square), where 0.5 was allowed and predicting no change gives 0.70. A change of insulator was 0.69 eV off for electrons, against 0.64, and 0.87 for holes, against 0.92. Without silica, both were about twice as far off as predicting no change. Against internal photoemission, the conduction edges of insulators other than silica lay 0.5 eV too low on silicon, on average, and 0.5 eV too high on germanium. Barriers for holes were 0.7 eV too high on average, and Al₂O₃'s and HfO₂'s on silicon 0.9 to 2.3 eV too high. Nine of the alloy channels weren't compared, SiGe among them. The channel's gap, which the barrier for electrons subtracts, is unchecked, as are the density, the permittivity and the bonds.", "properties": {}}, "caveats": ["By our own rule, a cell is partly crystallised if its cations' strongest Bragg peak is over half a perfect crystal's. Glassy ones have 0.15 to 0.4 of it, and some lie between.", "The hybrid's gaps of these glasses can miss those of real films by about 2 eV either way. Silica's is 9.9 eV against a measured 8.9 (Afanas'ev and Stesmans, 2000)."], "quench_ps": 14.1, "partly_crystallised": false, "density_g_cm3": 6.442, "optical_permittivity_zz": 3.763, "gap_ev": {"r2scan": 3.993, "hse06": 5.051, "dielectric_dependent_pbe0": 5.963, "dielectric_dependent_pbe0_with_vibrations": 5.419}, "cations": {"B": {"anions_around": 3.0, "median_bond_angstrom": 1.378}, "Ta": {"anions_around": 5.593, "median_bond_angstrom": 1.947}}, "largest_force_left_ev_angstrom": 0.031, "structure_from_learned_potential": {"lattice_angstrom": [[11.578, 0.0, 0.0], [0.0, 11.578, 0.0], [0.0, 0.0, 11.578]], "sites_fractional": [["O", 0.5741, 0.1198, 0.4194], ["Ta", 0.5452, 0.5483, 0.0169], ["Ta", 0.2537, 0.9969, 0.9726], ["O", 0.7632, 0.048, 0.5453], ["Ta", 0.5767, 0.8634, 0.9632], ["O", 0.7248, 0.9606, 0.302], ["O", 0.8727, 0.4848, 0.4952], ["Ta", 0.3361, 0.1709, 0.2288], ["O", 0.7943, 0.3467, 0.0814], ["O", 0.0195, 0.4599, 0.7024], ["Ta", 0.8786, 0.7915, 0.9594], ["O", 0.4732, 0.4605, 0.8876], ["O", 0.7092, 0.5748, 0.3296], ["O", 0.8926, 0.8946, 0.1093], ["O", 0.5261, 0.7027, 0.9634], ["Ta", 0.2214, 0.6891, 0.3267], ["O", 0.3004, 0.4778, 0.5773], ["O", 0.5324, 0.5814, 0.1744], ["Ta", 0.8598, 0.4949, 0.0506], ["O", 0.6698, 0.1554, 0.1369], ["O", 0.9182, 0.9322, 0.8762], ["Ta", 0.7836, 0.0392, 0.1521], ["O", 0.046, 0.0789, 0.455], ["O", 0.291, 0.3316, 0.176], ["O", 0.5398, 0.9578, 0.8408], ["O", 0.2817, 0.834, 0.3417], ["O", 0.0591, 0.2839, 0.1843], ["O", 0.669, 0.2836, 0.5438], ["O", 0.396, 0.7497, 0.5713], ["O", 0.1054, 0.0518, 0.9608], ["Ta", 0.0229, 0.1731, 0.312], ["O", 0.8711, 0.6581, 0.0574], ["Ta", 0.7466, 0.1811, 0.6463], ["O", 0.4048, 0.0204, 0.2645], ["O", 0.6015, 0.1244, 0.6951], ["O", 0.0761, 0.7554, 0.261], ["O", 0.1609, 0.5808, 0.8922], ["Ta", 0.0601, 0.8778, 0.1585], ["O", 0.9583, 0.7158, 0.8326], ["Ta", 0.3888, 0.8697, 0.2077], ["O", 0.2258, 0.3906, 0.7684], ["O", 0.7018, 0.5362, 0.9938], ["O", 0.9228, 0.209, 0.5983], ["O", 0.5528, 0.3786, 0.0784], ["O", 0.2299, 0.8511, 0.8859], ["Ta", 0.6523, 0.9902, 0.4412], ["Ta", 0.1576, 0.394, 0.1248], ["O", 0.8222, 0.1325, 0.7874], ["O", 0.4075, 0.2586, 0.7408], ["Ta", 0.6567, 0.2762, 0.0261], ["Ta", 0.2817, 0.6371, 0.6065], ["O", 0.4186, 0.2893, 0.5126], ["Ta", 0.5342, 0.6099, 0.3365], ["O", 0.1955, 0.5528, 0.1836], ["O", 0.3431, 0.5523, 0.0332], ["Ta", 0.0851, 0.1376, 0.5976], ["O", 0.528, 0.4593, 0.4011], ["O", 0.3447, 0.6019, 0.7612], ["Ta", 0.8113, 0.4544, 0.3436], ["O", 0.5432, 0.8891, 0.5161], ["O", 0.6662, 0.9407, 0.0733], ["O", 0.118, 0.3079, 0.5777], ["O", 0.3071, 0.7133, 0.1575], ["O", 0.7255, 0.7971, 0.9109], ["Ta", 0.5571, 0.2987, 0.4138], ["Ta", 0.3166, 0.4888, 0.871], ["O", 0.058, 0.7893, 0.0101], ["O", 0.3343, 0.0592, 0.8439], ["B", 0.7987, 0.3745, 0.8148], ["O", 0.5084, 0.7863, 0.2688], ["Ta", 0.1207, 0.7331, 0.8525], ["Ta", 0.3041, 0.3078, 0.6231], ["O", 0.3115, 0.1209, 0.0754], ["B", 0.2852, 0.6072, 0.1192], ["Ta", 0.9521, 0.0867, 0.8775], ["Ta", 0.9559, 0.3713, 0.5794], ["O", 0.0238, 0.2562, 0.8538], ["O", 0.8785, 0.4413, 0.8756], ["O", 0.5437, 0.1778, 0.9397], ["O", 0.8163, 0.3534, 0.6983], ["Ta", 0.062, 0.407, 0.856], ["O", 0.9035, 0.4879, 0.2147], ["O", 0.0513, 0.0168, 0.2348], ["Ta", 0.4822, 0.1218, 0.8084], ["O", 0.2032, 0.1717, 0.3172], ["O", 0.4686, 0.2504, 0.2835], ["O", 0.1732, 0.6517, 0.4754], ["O", 0.9672, 0.308, 0.4019], ["B", 0.5019, 0.778, 0.5229], ["O", 0.8677, 0.106, 0.021], ["O", 0.5667, 0.6921, 0.4778], ["O", 0.249, 0.1488, 0.6102], ["O", 0.4294, 0.9023, 0.0468], ["O", 0.0222, 0.4591, 0.019], ["O", 0.2046, 0.373, 0.9684], ["O", 0.2209, 0.9122, 0.122], ["O", 0.1638, 0.7142, 0.6938], ["O", 0.3671, 0.6116, 0.3527], ["O", 0.708, 0.323, 0.8675], ["O", 0.7068, 0.335, 0.329], ["O", 0.0446, 0.0552, 0.7265], ["O", 0.8728, 0.1336, 0.2599]]}, "structure_after_r2scan": {"lattice_angstrom": [[11.306, 0.087, -0.095], [0.087, 11.556, 0.11], [-0.095, 0.11, 11.977]], "sites_fractional": [["O", 0.5811, 0.1169, 0.4315], ["Ta", 0.5397, 0.536, 0.0321], ["Ta", 0.2483, 0.0041, 0.9727], ["O", 0.7725, 0.0246, 0.5382], ["Ta", 0.5719, 0.8499, 0.9595], ["O", 0.7214, 0.9605, 0.2931], ["O", 0.8872, 0.4811, 0.4903], ["Ta", 0.3477, 0.1621, 0.2252], ["O", 0.8034, 0.3466, 0.0882], ["O", 0.0228, 0.4882, 0.7246], ["Ta", 0.8781, 0.7985, 0.9545], ["O", 0.4758, 0.4611, 0.8953], ["O", 0.7153, 0.5564, 0.3291], ["O", 0.896, 0.9029, 0.0999], ["O", 0.5189, 0.6931, 0.9741], ["Ta", 0.2291, 0.6839, 0.3295], ["O", 0.2916, 0.4822, 0.584], ["O", 0.5175, 0.5588, 0.1838], ["Ta", 0.8641, 0.5021, 0.0664], ["O", 0.6558, 0.1458, 0.1375], ["O", 0.9029, 0.9465, 0.8753], ["Ta", 0.7726, 0.03, 0.1481], ["O", 0.0368, 0.0981, 0.4512], ["O", 0.3099, 0.3218, 0.1659], ["O", 0.5301, 0.9453, 0.8396], ["O", 0.2884, 0.8318, 0.3302], ["O", 0.0741, 0.2739, 0.1742], ["O", 0.6608, 0.283, 0.5609], ["O", 0.4029, 0.7444, 0.5718], ["O", 0.0951, 0.0625, 0.9532], ["Ta", 0.03, 0.161, 0.297], ["O", 0.8826, 0.6656, 0.0529], ["Ta", 0.7352, 0.1556, 0.6306], ["O", 0.4232, 0.0104, 0.2546], ["O", 0.5913, 0.0966, 0.6822], ["O", 0.0781, 0.7438, 0.2502], ["O", 0.1618, 0.588, 0.8933], ["Ta", 0.0636, 0.8694, 0.1544], ["O", 0.9588, 0.7335, 0.8291], ["Ta", 0.3959, 0.8602, 0.2012], ["O", 0.2302, 0.3918, 0.7752], ["O", 0.7014, 0.5432, 0.0245], ["O", 0.9007, 0.2373, 0.5926], ["O", 0.561, 0.3636, 0.0706], ["O", 0.2328, 0.8605, 0.8838], ["Ta", 0.654, 0.9809, 0.4331], ["Ta", 0.1705, 0.3893, 0.1226], ["O", 0.8077, 0.1489, 0.7729], ["O", 0.4128, 0.2543, 0.7375], ["Ta", 0.6749, 0.2652, 0.0235], ["Ta", 0.2794, 0.6419, 0.6088], ["O", 0.4102, 0.2924, 0.5185], ["Ta", 0.5537, 0.6032, 0.3351], ["O", 0.2047, 0.542, 0.1931], ["O", 0.3375, 0.5455, 0.0369], ["Ta", 0.0648, 0.1566, 0.5936], ["O", 0.5286, 0.4565, 0.4074], ["O", 0.3466, 0.6018, 0.7604], ["Ta", 0.8327, 0.4245, 0.3463], ["O", 0.5439, 0.8829, 0.5044], ["O", 0.667, 0.9259, 0.065], ["O", 0.0977, 0.3262, 0.5936], ["O", 0.3092, 0.7073, 0.1576], ["O", 0.7221, 0.7853, 0.9036], ["Ta", 0.5519, 0.2986, 0.4254], ["Ta", 0.3174, 0.4931, 0.8717], ["O", 0.0612, 0.7972, 0.0028], ["O", 0.3322, 0.0699, 0.8525], ["B", 0.7954, 0.4027, 0.8297], ["O", 0.5206, 0.7731, 0.2595], ["Ta", 0.1251, 0.7424, 0.8498], ["Ta", 0.2999, 0.3124, 0.6312], ["O", 0.3144, 0.1165, 0.0752], ["B", 0.2873, 0.6002, 0.1251], ["Ta", 0.9355, 0.1008, 0.8749], ["Ta", 0.9387, 0.4009, 0.6184], ["O", 0.0081, 0.2707, 0.8533], ["O", 0.8792, 0.4629, 0.8925], ["O", 0.5666, 0.17, 0.9227], ["O", 0.8073, 0.405, 0.7153], ["Ta", 0.0597, 0.4173, 0.87], ["O", 0.908, 0.4933, 0.2207], ["O", 0.0589, 0.9997, 0.2429], ["Ta", 0.4858, 0.1136, 0.8061], ["O", 0.2133, 0.158, 0.3089], ["O", 0.47, 0.2444, 0.2981], ["O", 0.1757, 0.665, 0.4765], ["O", 0.9528, 0.3002, 0.3559], ["B", 0.5058, 0.7705, 0.517], ["O", 0.834, 0.1235, 0.0015], ["O", 0.5729, 0.6864, 0.4727], ["O", 0.2328, 0.1618, 0.6106], ["O", 0.4292, 0.8976, 0.045], ["O", 0.0302, 0.4635, 0.0295], ["O", 0.2067, 0.3714, 0.9674], ["O", 0.2223, 0.912, 0.1152], ["O", 0.1651, 0.7243, 0.696], ["O", 0.3727, 0.6103, 0.3571], ["O", 0.7126, 0.3399, 0.8785], ["O", 0.7075, 0.3236, 0.3465], ["O", 0.0241, 0.0763, 0.7203], ["O", 0.8811, 0.1208, 0.2322]]}, "run_times": ["r²SCAN and HSE06 on the channel's crystal in our DFT code (8 atoms): 26 s on 16 vCPUs (Intel Xeon).", "melt, quench and vibrations of the glass with PET-MAD, 6 runs (102 atoms): 1,317 to 2,329 s each on 4 vCPUs (AMD EPYC, Intel Xeon).", "r²SCAN relaxation of the glass in our DFT code, 6 runs (102 atoms): 221 to 754 s each on 16 vCPUs (AMD EPYC, Intel Xeon).", "levels of the glass in our DFT code, once with HSE06 and twice with dielectric-dependent PBE0, 6 runs (102 atoms): 272 to 365 s each on 16 vCPUs (AMD EPYC, Intel Xeon).", "melt and quench of the insulator on the channel with PET-MAD, 10 runs (213 atoms): 473 to 894 s each on 16 vCPUs (Intel Xeon).", "r²SCAN relaxation of the stack in our DFT code, 10 runs (213 atoms): 121 to 299 s each on 16 vCPUs (AMD EPYC, Intel Xeon)."]}